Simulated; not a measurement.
{"defect": "P in place of Ga (an antisite)", "place": "5.1 Å into the In₀.₅Ga₀.₅P from interface 1, the (001) interface of GaAs under In₀.₅Ga₀.₅P", "stack": "In₀.₅Ga₀.₅P on GaAs(001)", "series": ["P on the Ga site of In₀.₅Ga₀.₅P in a stack of In₀.₅Ga₀.₅P on GaAs(001), by its depth at interface 1, the (001) interface of GaAs under In₀.₅Ga₀.₅P"], "model": "The clean cell has 192 atoms and is 11.3 × 11.3 Å in the plane. It repeats 18 Å of GaAs and 16 Å of In₀.₅Ga₀.₅P, with no vacuum. The cell is a coherent (001) superlattice of 18 Å of GaAs and 16 Å of In₀.₅Ga₀.₅P, with GaAs's r²SCAN lattice constant in the plane (a = 5.668 Å). The In₀.₅Ga₀.₅P is compressed by 0.2%. An alloy is ordered, so that each site's four neighbours have their sublattice's mean composition, and its band edges differ somewhat from a random one's. Both interfaces have Ga–P bonds. It was built from the ideal lattices, and r²SCAN relaxed its atoms and its period.", "method": "Plane-wave PAW DFT in our DFT code, with waves that fade out about a cutoff of 510 eV and end at 561, the one k-point (¼, ¼, ¼) and 0.01 eV of Gaussian smearing. The meta-GGA r²SCAN and the screened hybrid HSE06 each relaxed all the atoms, at a fixed lattice. The learned potential PET-MAD, which knows no charge, relaxed 46 starts near this site and proposed 16 forms. Rough neutral single points, and then the relaxed states' orbitals, suggested which charges could be stable with the Fermi level between about -0.4 and 1.5 eV on HSE06's scale below. No charge past ±4 was tried, nor past ±2 in a cell that differs from the clean one only by an O atom or an added H. r²SCAN relaxed the likeliest forms, and some that were built by rule, with the charge +2, +1, 0, −1 or −2. In each charge that it held, it also relaxed any new form among the lowest two that another learned potential found from those forms and 32 or more distortions. That search had two rounds, whose starts and forms are counted together, repeats included. The second had more and other distortions, and handed up to twice as many forms to r²SCAN. HSE06 relaxed the lowest of them and further starts, with the charge +2, +1, 0, −1 or −2. Each charge's lowest state was then solved again, in every functional, with a free spin and a search for lower electronic states. A charge counts only if it stays at the defect. Its periodic images are removed by this study's own solution of Komsa and Pasquarello's model, with a Gaussian charge and a fitted dipole between layers of calculated permittivity, lined up at the far atoms. As a check, HSE06 relaxed each state again in a cell of twice the area, without that search. A layer's band edges are calculated apart, in the same functional on a k-mesh, and lined up by the potential at its inner atoms. They are the bulk material's, and lack a thin layer's confinement, though a monolayer's are those of the lone sheet. A crystal's have r²SCAN's shift from spin–orbit coupling, which nothing else has, and a glass's lie in the tails of its bands. No energy has vibrations or temperature.", "known_errors": "Against 10 measured levels of dangling bonds at Si and SiC under SiO₂, HSE06 was 0.58 eV off on average (28% of the gap). That failed our check, as it did no better between like cases than predicting no change. On Si its +1/0 levels were on average 0.31 eV too low (28%), and its 0/−1 levels 0.13 eV too high (12%). On SiC those of a C adatom over a second-layer C, which may not be the measured centre, were 2.01 eV too high (62%). Against 46 measured levels of main-group defects in bulk crystals, placed in the middle of such stacks' channels, HSE06 gave a value for 43, and was 0.13 eV off on average (7% of the gap). That missed our marks, but beat predicting no change between like cases. Against 24 measured levels of transition metals placed likewise, HSE06 was 0.18 eV off on average (13% of the gap). That passed our check. Against 7 measured valence offsets of heterojunctions, HSE06 was 0.12 eV off on average (23% of their size). That missed our marks, but beat predicting no change between like cases. HSE06's isotropic hyperfine couplings were a median of 22% from 9 measured ones. That missed our marks, but beat predicting no change between like cases. A 4×4 k-mesh moved r²SCAN's formation energies of seven defects by up to 0.03 eV (about 1%) in a stack on Si that is 12 Å wide, and a Si vacancy's by 0.18 eV (about 5%) in one of 11 Å. The search for forms had one round unless the method says two, and it can miss a lower one, above all in a glass. After one round, a harder search put some charge over 0.1 eV lower in r²SCAN in 18 of 70 random defects, by 0.55 eV on average (19% of those formation energies) and up to 1.3. After two, a third round did so in 8 of 50 others, by 0.47 eV on average (23% of those formation energies) and up to 1.0. A state with fewer than two unpaired electrons had our DFT code's light search for lower electronic states, and its standard one lowered none of 180 such states. In 139 defects, VASP's r²SCAN levels on the same structures differed by 0.02 eV on average (0.8% of the first layer's HSE06 gap).", "notes": ["At a level outside the gap of GaAs, one of the two charges would in time give its carrier to those bands. It stays at the defect here, since this thin cell's gap is wider or its own atoms hold it."], "conventions": "Edges, levels and orbitals count from each functional's own valence edge of GaAs, where that layer comes nearest to the defect. A formation energy has the Fermi level there, and exchanges atoms with black P and α-Ga. A solid element has its r²SCAN structure, a dense k-mesh, and no spin unless it's Cr, Mn, Fe, Co or Ni. A hybrid's energy for a metal is a doubtful zero, as the program often warned there of an unstable state, and its search lowered Co and Ni by 0.1 to 0.3 eV an atom. Atoms keep their numbers in the clean stack. The near atoms' places count from the defect's centre, with z across the layers. Each is at its periodic image nearest that, so a bond may cross the cell's edge. An IAO charge is an atom's charge in our DFT code's intrinsic atomic orbitals. A distortion includes any shift of whole layers against each other, which so small a cell can exaggerate.", "the_site_in_the_clean_stack_in_HSE06": {"atoms": [{"atom": "Ga135", "bonds_angstrom": ["P 2.383", "P 2.383", "P 2.384", "P 2.384"], "bond_angles_degrees": [106.3, 107.4, 107.5, 107.8, 114.0, 114.0], "iao_charge": 0.15}]}, "band_edges_eV": {"HSE06": {"GaAs": {"valence": 0.0, "conduction": 1.25}, "In₀.₅Ga₀.₅P": {"valence": -0.36, "conduction": 1.4}}, "HISS": {"GaAs": {"valence": 0.0, "conduction": 1.62}, "In₀.₅Ga₀.₅P": {"valence": -0.39, "conduction": 1.76}}, "TASK": {"GaAs": {"valence": 0.0, "conduction": 1.56}, "In₀.₅Ga₀.₅P": {"valence": -0.33, "conduction": 1.78}}, "r²SCAN": {"GaAs": {"valence": 0.0, "conduction": 0.85}, "In₀.₅Ga₀.₅P": {"valence": -0.31, "conduction": 1.05}}, "G₀W₀ from HSE06, in the bulk crystal, on HSE06's scale, with no like correction to the defect's levels": {"known_error": "G₀W₀'s edges aren't shown to be better than the hybrids'. It has no vertex terms or vibrations, its gap of Si is 1.41 eV, or 26% over the 1.12 measured at room temperature, and a start from r²SCAN made seven crystals' gaps 6 to 15% narrower.", "GaAs": {"valence": -0.58, "conduction": 0.91}, "In₀.₅Ga₀.₅P": {"valence": -0.95, "conduction": 1.04}}}, "lowest held charges as the Fermi level rises through the gap of GaAs": {"HSE06": ["+2", "+1", "0"], "HISS": ["+2", "+1", "0", "−1"], "TASK": ["+2", "+1", "0", "−1"], "r²SCAN": ["+2", "+1", "0"]}, "charge_transition_levels": [{"charges": "+2/+1", "eV": {"HSE06": 0.55, "HISS": 0.71, "TASK": 0.49, "r²SCAN": 0.29}, "against GaAs": {"in the gap": ["HSE06", "HISS", "TASK", "r²SCAN"]}, "in_HSE06": {"both_charges_can_be_the_lowest": true, "mass_weighted_distortion_angstrom_root_u": 3.9, "from the edges of GaAs, eV": {"over_valence": 0.55, "under_conduction": 0.7}, "from the edges of In₀.₅Ga₀.₅P, eV": {"over_valence": 0.91, "under_conduction": 0.85}, "at the fixed atoms of charge +2": {"vertical_level_eV": 0.86, "relaxation_energy_eV": 0.31}, "at the fixed atoms of charge +1": {"vertical_level_eV": 0.07, "relaxation_energy_eV": 0.48}, "eV in a cell of twice the area": 0.56}}, {"charges": "+1/0", "eV": {"HSE06": 0.65, "HISS": 0.85, "TASK": 0.6, "r²SCAN": 0.44}, "against GaAs": {"in the gap": ["HSE06", "HISS", "TASK", "r²SCAN"]}, "in_HSE06": {"both_charges_can_be_the_lowest": true, "mass_weighted_distortion_angstrom_root_u": 4.6, "from the edges of GaAs, eV": {"over_valence": 0.65, "under_conduction": 0.59}, "from the edges of In₀.₅Ga₀.₅P, eV": {"over_valence": 1.01, "under_conduction": 0.75}, "at the fixed atoms of charge +1": {"vertical_level_eV": 0.95, "relaxation_energy_eV": 0.3}, "at the fixed atoms of charge 0": {"vertical_level_eV": 0.31, "relaxation_energy_eV": 0.34}, "eV in a cell of twice the area": 0.66}}, {"charges": "0/−1", "eV": {"HSE06": 1.35, "HISS": 1.54, "TASK": 1.23, "r²SCAN": 1.06}, "against GaAs": {"over the conduction edge": ["HSE06", "r²SCAN"], "in the gap": ["HISS", "TASK"]}, "in_HSE06": {"both_charges_can_be_the_lowest": true, "mass_weighted_distortion_angstrom_root_u": 8.7, "note": "The two charges differ in their bonds, so the distortion and any relaxation energy include that rebonding, which may have a barrier.", "from the edges of GaAs, eV": {"over_valence": 1.35, "under_conduction": -0.11}, "from the edges of In₀.₅Ga₀.₅P, eV": {"over_valence": 1.71, "under_conduction": 0.05}, "at the fixed atoms of charge −1": {"vertical_level_eV": 0.9, "relaxation_energy_eV": 0.45}, "eV in a cell of twice the area": 1.36}}, {"charges": "−1/−2", "eV": {"HSE06": 1.57, "HISS": 1.85, "TASK": 1.64, "r²SCAN": 1.28}, "against GaAs": {"over the conduction edge": ["HSE06", "HISS", "TASK", "r²SCAN"]}, "in_HSE06": {"both_charges_can_be_the_lowest": true, "mass_weighted_distortion_angstrom_root_u": 11.2, "note": "The two charges differ in their bonds, so the distortion and any relaxation energy include that rebonding, which may have a barrier.", "from the edges of GaAs, eV": {"over_valence": 1.57, "under_conduction": -0.32}, "from the edges of In₀.₅Ga₀.₅P, eV": {"over_valence": 1.92, "under_conduction": -0.16}, "at the fixed atoms of charge −2": {"vertical_level_eV": 1.35, "relaxation_energy_eV": 0.22}, "eV in a cell of twice the area": 1.6}}], "U = E(q+1) + E(q−1) − 2E(q), in eV, by q": {"+1": {"HSE06": 0.1, "HISS": 0.14, "TASK": 0.11, "r²SCAN": 0.15}, "0": {"HSE06": 0.7, "HISS": 0.69, "TASK": 0.63, "r²SCAN": 0.61}, "−1": {"HSE06": 0.21, "HISS": 0.31, "TASK": 0.41, "r²SCAN": 0.22}}, "charge_states": [{"charge": "+2", "formation_energy_eV": {"HSE06": 1.81, "HISS": 1.77, "r²SCAN": 2.18}, "in_HSE06": {"net_spin_moment_mu_B": 0, "atoms": [{"atom": "P193", "bonds_angstrom": {"P143": 2.237, "P139": 2.238, "P127": 2.239, "P123": 2.239}, "bond_angles_degrees": [106.7, 107.9, 107.9, 108.0, 113.2, 113.2], "iao_charge": 0.47}], "new_bonds_angstrom": {"P123–P193": 2.24, "P127–P193": 2.24, "P139–P193": 2.24, "P143–P193": 2.24}, "largest_move_of_a_host_atom_angstrom": {"within 5 Å": 0.15, "beyond": 0.05}, "localised_orbitals": [{"eV": 0.82, "spin": "both", "filling": 0.0, "share_on_the_near_atoms": 0.7, "largest_shares": {"P193": 0.12, "P123": 0.12, "P127": 0.12, "P143": 0.09}}, {"eV": 1.17, "spin": "both", "filling": 0.0, "share_on_the_near_atoms": 0.64, "largest_shares": {"P193": 0.18, "P139": 0.06, "P143": 0.06, "Ga151": 0.05}}], "included_correction_for_periodic_images_eV": 0.13, "near_atoms_angstrom": {"P193": [-0.15, -0.18, -0.14], "P143": [1.09, 1.15, 1.17], "P123": [-1.37, 1.13, -1.48], "P139": [-1.38, -1.5, 1.17], "P127": [1.08, -1.49, -1.48], "Ga152": [-0.22, 2.65, 2.69], "In130": [2.7, 2.66, -0.21], "In145": [2.69, -0.23, 2.7], "Ga120": [-0.08, 2.65, -2.97], "In132": [-2.99, 2.65, -0.11], "In147": [-2.99, -0.13, 2.7], "In113": [2.69, -0.12, -3.0], "Ga151": [-0.08, -3.01, 2.69], "In129": [2.7, -3.01, -0.11], "Ga119": [-0.21, -3.01, -2.97], "In115": [-2.99, -0.23, -3.0], "In131": [-2.99, -3.01, -0.21]}}, "change of HSE06's formation energy in a cell of twice the area, eV": 0.01}, {"charge": "+1", "formation_energy_eV": {"HSE06": 2.36, "HISS": 2.47, "r²SCAN": 2.47}, "in_HSE06": {"net_spin_moment_mu_B": 1, "atoms": [{"atom": "P193", "bonds_angstrom": {"P123": 2.256, "P139": 2.262, "P143": 2.266, "P127": 2.519}, "bond_angles_degrees": [105.0, 105.2, 107.9, 108.2, 110.5, 119.9], "iao_charge": 0.29}, {"atom": "P127", "bonds_angstrom": {"Ga119": 2.37, "P193": 2.519, "In129": 2.527, "In113": 2.533}, "bond_angles_degrees": [103.7, 106.3, 106.8, 110.1, 110.6, 118.3], "iao_charge": -0.23, "iao_charge_in_the_clean_stack": -0.23}], "new_bonds_angstrom": {"P123–P193": 2.26, "P127–P193": 2.52, "P139–P193": 2.26, "P143–P193": 2.27}, "largest_move_of_a_host_atom_angstrom": {"within 5 Å": 0.17, "beyond": 0.08}, "hirshfeld_spins": {"P127": 0.29, "P193": 0.18, "P143": 0.11, "Ga119": 0.05}, "hyperfine_couplings_MHz": [{"atom": "P193", "isotope": "P-31", "isotropic": 2276.8, "principal_values": [2226.1, 2255.9, 2348.3]}, {"atom": "P127", "isotope": "P-31", "isotropic": 768.7, "principal_values": [663.1, 669.7, 973.3]}, {"atom": "P143", "isotope": "P-31", "isotropic": 205.4, "principal_values": [166.6, 174.3, 275.3]}, {"atom": "Ga152", "isotope": "Ga-69", "isotropic": 144.6, "principal_values": [135.0, 136.4, 162.4]}], "localised_orbitals": [{"eV": 0.09, "spin": "up", "filling": 1.0, "share_on_the_near_atoms": 0.76, "largest_shares": {"P127": 0.24, "P193": 0.17, "P143": 0.1, "P123": 0.05}}, {"eV": 0.96, "spin": "down", "filling": 0.0, "share_on_the_near_atoms": 0.72, "largest_shares": {"P127": 0.2, "P193": 0.14, "P143": 0.1, "P123": 0.07}}], "included_correction_for_periodic_images_eV": 0.03, "near_atoms_angstrom": {"P193": [-0.11, -0.1, -0.09], "P143": [1.05, 1.27, 1.29], "P123": [-1.39, 1.17, -1.44], "P139": [-1.4, -1.45, 1.2], "P127": [1.13, -1.66, -1.63], "In130": [2.68, 2.65, -0.17], "In145": [2.66, -0.18, 2.68], "Ga152": [-0.21, 2.73, 2.75], "Ga120": [-0.09, 2.63, -2.94], "Ga151": [-0.1, -2.96, 2.66], "In132": [-3.0, 2.67, -0.1], "In113": [2.69, -0.22, -3.0], "In147": [-3.0, -0.1, 2.7], "In129": [2.69, -3.03, -0.19], "In115": [-2.95, -0.24, -2.97], "In131": [-2.96, -2.98, -0.21], "Ga119": [-0.14, -3.09, -3.04]}}, "change of HSE06's formation energy in a cell of twice the area, eV": 0.01, "higher_forms_without_the_electronic_search": {"r²SCAN": [{"eV_higher": 1.13, "net_spin_moment_mu_B": 1, "new_bonds_angstrom": {"In115–P193": 2.72, "Ga120–P193": 2.71, "P123–P139": 2.25, "P123–P143": 2.23, "P123–P193": 2.16, "P127–P193": 2.27}, "broken_bonds_angstrom": {"In115–P123": 3.97, "Ga120–P123": 4.11, "P123–In132": 2.97}}]}}, {"charge": "0", "formation_energy_eV": {"HSE06": 3.01, "HISS": 3.32, "r²SCAN": 2.92}, "in_HSE06": {"net_spin_moment_mu_B": 0, "atoms": [{"atom": "P193", "bonds_angstrom": {"P143": 2.253, "P123": 2.279, "P139": 2.294}, "bond_angles_degrees": [105.8, 108.5, 109.1], "iao_charge": 0.18}], "new_bonds_angstrom": {"P123–P193": 2.28, "P139–P193": 2.29, "P143–P193": 2.25}, "largest_move_of_a_host_atom_angstrom": {"within 5 Å": 0.29, "beyond": 0.22}, "localised_orbitals": [{"eV": 0.31, "spin": "both", "filling": 1.0, "share_on_the_near_atoms": 0.77, "largest_shares": {"P127": 0.29, "P193": 0.17, "P143": 0.1, "Ga119": 0.05}}], "included_correction_for_periodic_images_eV": 0.0, "near_atoms_angstrom": {"P193": [0.0, 0.0, 0.0], "P143": [1.01, 1.42, 1.43], "P123": [-1.37, 1.18, -1.39], "P139": [-1.37, -1.39, 1.2], "P127": [1.06, -1.79, -1.73], "In145": [2.64, -0.12, 2.67], "In130": [2.66, 2.65, -0.14], "Ga120": [-0.09, 2.6, -2.92], "Ga151": [-0.11, -2.92, 2.64], "In113": [2.64, -0.33, -2.98], "In132": [-2.99, 2.67, -0.09], "In147": [-2.98, -0.08, 2.69], "Ga152": [-0.22, 2.85, 2.83], "In129": [2.65, -3.02, -0.28], "In115": [-2.88, -0.26, -2.93], "In131": [-2.9, -2.95, -0.22], "Ga119": [-0.07, -3.2, -3.13]}}, "change of HSE06's formation energy in a cell of twice the area, eV": 0.02, "higher_forms_without_the_electronic_search": {"HSE06": [{"eV_higher": 0.05, "net_spin_moment_mu_B": 0, "new_bonds_angstrom": {"P123–P193": 2.21, "P127–P193": 2.25, "P143–P193": 2.24}}], "r²SCAN": [{"eV_higher": 0.06, "net_spin_moment_mu_B": 0, "new_bonds_angstrom": {"P123–P193": 2.25, "P139–P193": 2.25, "P143–P193": 2.22}}]}}, {"charge": "−1", "formation_energy_eV": {"HSE06": 4.36, "HISS": 4.86, "r²SCAN": 3.97}, "in_HSE06": {"net_spin_moment_mu_B": 1, "atoms": [{"atom": "P193", "bonds_angstrom": {"P123": 2.217, "P143": 2.31, "P127": 2.404}, "bond_angles_degrees": [112.9, 113.9, 130.3], "iao_charge": 0.01}], "new_bonds_angstrom": {"P123–P193": 2.22, "P127–P193": 2.4, "P143–P193": 2.31}, "largest_move_of_a_host_atom_angstrom": {"within 5 Å": 0.18, "beyond": 0.08}, "hirshfeld_spins": {"P193": 0.31, "P127": 0.17, "P143": 0.13}, "hyperfine_couplings_MHz": [{"atom": "P193", "isotope": "P-31", "isotropic": 1415.9, "principal_values": [1279.0, 1315.3, 1653.3]}, {"atom": "P127", "isotope": "P-31", "isotropic": 447.6, "principal_values": [392.3, 399.3, 551.3]}, {"atom": "P143", "isotope": "P-31", "isotropic": 225.4, "principal_values": [181.3, 186.7, 308.3]}, {"atom": "Ga119", "isotope": "Ga-69", "isotropic": 94.2, "principal_values": [87.8, 89.3, 105.5]}], "localised_orbitals": [{"eV": -0.06, "spin": "up", "filling": 1.0, "share_on_the_near_atoms": 0.72, "largest_shares": {"P193": 0.26, "P139": 0.11, "P127": 0.09, "P143": 0.08}}, {"eV": 0.1, "spin": "down", "filling": 1.0, "share_on_the_near_atoms": 0.75, "largest_shares": {"P193": 0.27, "P127": 0.1, "P139": 0.09, "P143": 0.09}}, {"eV": 0.91, "spin": "up", "filling": 1.0, "share_on_the_near_atoms": 0.76, "largest_shares": {"P193": 0.24, "P127": 0.17, "P143": 0.14, "P123": 0.05}}], "included_correction_for_periodic_images_eV": 0.05, "near_atoms_angstrom": {"P193": [0.51, 0.45, -0.7], "P143": [1.1, 1.38, 1.33], "P139": [-1.3, -1.51, 1.22], "P123": [-1.34, 1.3, -1.58], "P127": [1.12, -1.66, -1.68], "In145": [2.6, -0.18, 2.65], "In130": [2.69, 2.68, -0.16], "Ga152": [-0.2, 2.72, 2.77], "In147": [-2.92, -0.28, 2.65], "In132": [-2.96, 2.63, -0.1], "In129": [2.64, -3.01, -0.17], "Ga151": [-0.25, -2.99, 2.66], "In113": [2.69, -0.2, -2.99], "Ga120": [-0.12, 2.72, -3.02], "In115": [-2.91, -0.22, -2.92], "In131": [-2.89, -2.95, -0.05], "Ga119": [-0.14, -3.11, -3.02]}}, "change of HSE06's formation energy in a cell of twice the area, eV": 0.02}, {"charge": "−2", "formation_energy_eV": {"HSE06": 5.93, "HISS": 6.71, "r²SCAN": 5.26}, "in_HSE06": {"net_spin_moment_mu_B": 0, "atoms": [{"atom": "P193", "bonds_angstrom": {"P139": 2.208, "P127": 2.25}, "bond_angles_degrees": [113.4], "iao_charge": -0.18}], "new_bonds_angstrom": {"P127–P193": 2.25, "P139–P193": 2.21}, "largest_move_of_a_host_atom_angstrom": {"within 5 Å": 0.35, "beyond": 0.21}, "localised_orbitals": [{"eV": 0.57, "spin": "both", "filling": 1.0, "share_on_the_near_atoms": 0.72, "largest_shares": {"P193": 0.23, "P143": 0.2, "P127": 0.1, "Ga152": 0.05}}, {"eV": 1.32, "spin": "both", "filling": 1.0, "share_on_the_near_atoms": 0.7, "largest_shares": {"P193": 0.31, "P143": 0.1, "P127": 0.08, "P123": 0.06}}], "included_correction_for_periodic_images_eV": 0.17, "near_atoms_angstrom": {"P193": [0.48, -0.78, 0.16], "P143": [1.02, 1.41, 1.43], "P123": [-1.29, 1.15, -1.48], "P139": [-1.25, -1.67, 1.2], "P127": [1.11, -1.91, -1.67], "In145": [2.58, -0.13, 2.6], "In130": [2.59, 2.63, -0.07], "In147": [-2.8, -0.12, 2.55], "In132": [-2.87, 2.61, -0.25], "In113": [2.57, -0.24, -2.91], "Ga120": [-0.26, 2.64, -2.94], "Ga152": [-0.08, 2.86, 2.81], "In129": [2.7, -3.05, -0.12], "Ga151": [-0.12, -3.07, 2.71], "In115": [-2.91, -0.07, -2.92], "In131": [-2.93, -2.98, -0.21], "Ga119": [-0.22, -3.16, -3.1]}}, "change of HSE06's formation energy in a cell of twice the area, eV": 0.05, "higher_forms_without_the_electronic_search": {"r²SCAN": [{"eV_higher": 0.03, "net_spin_moment_mu_B": 0, "new_bonds_angstrom": {"P123–P193": 2.53, "P127–P193": 2.2, "P139–P193": 2.32}}]}}], "agreement_of_the_functionals": {"formation_energies_of_one_sign": "5 of 5"}, "run_times": ["r²SCAN relaxation in our DFT code (192 atoms): 93 s on 16 vCPUs (AMD EPYC).", "search of the defect's forms with the learned potential PET-MAD, 2 runs (192 atoms): 81 to 101 s each on 16 vCPUs (AMD EPYC, Intel Xeon).", "r²SCAN single point with a search for lower states in our DFT code (192 atoms): 129 s on 32 vCPUs (AMD EPYC).", "r²SCAN rough single points on the proposed forms in our DFT code, 4 runs (192 atoms): 206 to 302 s each on 16 vCPUs (AMD EPYC 9755, Intel Xeon 6975P-C).", "r²SCAN relaxation in our DFT code, 28 runs (192 atoms): 11 to 30 s each on one H100.", "relaxations with a learned potential, and not DFT, 10 runs (192 atoms): 4 to 12 s each on one shared H100.", "r²SCAN single point with a search for lower states in our DFT code, 5 runs (192 atoms): 14 to 17 s each on one H100.", "HSE06 relaxation in our DFT code (192 atoms): 200 s on 32 vCPUs (AMD EPYC).", "HSE06 single point with a search for lower states in our DFT code (192 atoms): 57 s on one H200.", "HSE06 relaxation in our DFT code, 12 runs (192 to 384 atoms): 16 to 160 s each on one H100.", "HSE06 single point with a search for lower states in our DFT code, 11 runs (192 atoms): 48 to 54 s each on one H100.", "HISS single point with a search for lower states in our DFT code, 5 runs (192 atoms): 62 to 70 s each on one H100.", "HISS single point with a search for lower states in our DFT code (192 atoms): 77 s on one H200.", "TASK single point with a search for lower states in our DFT code, 5 runs (192 atoms): 14 to 17 s each on one H100.", "TASK single point with a search for lower states in our DFT code (192 atoms): 100 s on 32 vCPUs (AMD EPYC)."]}